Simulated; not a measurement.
{"formula": "ZrV2O7", "space_group": "Pa-3", "property": "infrared spectrum", "method": {"name": "r²SCAN, from the harmonic vibrations at Γ and the Born charges", "program": "dft", "known_error": "In our tests of r²SCAN on 200 measured infrared and Raman lines of 41 crystals, half of the frequencies were within 1.6% and nine in ten within 7%, soft ones worst, but no intensity was compared with a measurement."}, "notes": ["By symmetry, the optical modes are 4Ag + 4Eg + 12Tg, seen in Raman spectra alone; 17Tu, seen in infrared spectra alone; and 6Au + 6Eu, seen in neither.", "The lines are at their harmonic, transverse frequencies. Stability away from Γ wasn't calculated. Only some are described one by one, mostly the strongest. Intensities are areas, averaged over directions and for a mole of the formula as it's written. A relative one has the largest as 100, and is null where symmetry forbids the line. Only the main shares of the kinetic energy are given. A line with no motion named may still stretch bonds.", "The remaining notes are on the crystal's structure and ground state.", "In our tests on thirteen oxides of pentavalent V, the gap in r²SCAN was from 13% narrower than the measured one to 30% wider, and more often wider."], "values": {"infrared_active_lines": 17, "strongest_line_cm-1": 793, "its_intensity_km_per_mol": 10957, "total_intensity_km_per_mol": 20273, "highest_polar_longitudinal_frequency_cm-1": 1027, "lines": [{"frequency_cm-1": 50, "symmetry": "Eu", "relative_intensity": null, "raman_active": false, "kinetic_energy": "O 59%, Zr 25%, V 16%"}, {"frequency_cm-1": 229, "symmetry": "Tu", "relative_intensity": 27, "raman_active": false, "kinetic_energy": "Zr 49%, O 45%"}, {"frequency_cm-1": 243, "symmetry": "Tu", "relative_intensity": 7, "raman_active": false, "kinetic_energy": "O 55%, Zr 34%"}, {"frequency_cm-1": 363, "symmetry": "Tu", "relative_intensity": 3, "raman_active": false, "kinetic_energy": "O 66%, V 22%", "motion": "bends V₂O₇ groups"}, {"frequency_cm-1": 375, "symmetry": "Tu", "relative_intensity": 4, "raman_active": false, "kinetic_energy": "O 70%, V 22%", "motion": "bends V₂O₇ groups"}, {"frequency_cm-1": 732, "symmetry": "Tu", "relative_intensity": 38, "raman_active": false, "kinetic_energy": "O 76%, V 24%", "motion": "stretches V–O"}, {"frequency_cm-1": 793, "symmetry": "Tu", "relative_intensity": 100, "raman_active": false, "kinetic_energy": "O 62%, V 37%", "motion": "stretches V–O antisymmetrically"}, {"frequency_cm-1": 1046, "symmetry": "Tg", "relative_intensity": null, "raman_active": true, "kinetic_energy": "O 80%, V 20%", "motion": "stretches V–O antisymmetrically"}], "all_absorbing_lines_cm-1": [52, 71, 90, 124, 145, 212, 229, 243, 303, 307, 352, 363, 375, 732, 793, 805, 998], "their_relative_intensities": [0, 0, 1, 1, 0, 1, 27, 7, 0, 1, 1, 3, 4, 38, 100, 0, 1]}, "structure": {"cell": {"a": 8.914}, "sites": [["Zr", "4a", 0, 0, 0], ["V", "8c", 0.3858, 0.3858, 0.3858], ["O", "4b", 0.5, 0.5, 0.5], ["O", "24d", 0.0635, 0.7051, 0.4082]], "relaxed_in": "r²SCAN", "starting_structure": "a calculated one from the Materials Project"}, "ground_state": {"method": "r²SCAN", "program": "dft", "energy_above_hull_meV_per_atom": 0, "magnetic_order": "none"}, "notes_on_the_results": {"notes": ["The Born charges, as means over directions and each element's atoms, are 7.73 for Zr, 4.84 for V and −2.49 for O. A flat surface's strongest phonon polariton, at which the permittivity is −1, lies at 965 cm⁻¹."]}, "run_times": {"this_property": ["r²SCAN DFPT Γ-point phonons, permittivity and Born charges with their ground state (40 atoms, 3×3×3 k-mesh, 4×4×4 k-mesh for the field's response in a reduced basis): 12 min on 16 vCPUs (AMD EPYC)."]}}